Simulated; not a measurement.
{"formula": "Sc4HfZr", "space_group": "C2/c", "property": "electric field gradients and quadrupole couplings", "method": {"name": "r²SCAN", "program": "dft", "known_error": "In our tests on 74 crystals, none a known magnet or with a U, 83 quadrupole couplings lay typically 10% from the measured ones, but small ones can be far off, and in four salts with nearly degenerate d orbitals Fe's Mössbauer splittings were mostly 1.6 to 3 times too large."}, "notes": ["The gradients are for atoms at rest. Vzz is the tensor's principal value of largest size. A coupling is the size of eQVzz/h, for the isotope's tabulated quadrupole moment Q (Stone, IAEA, INDC(NDS)-0833, 2021). A site's number counts its element's sites in the structure's order.", "Spin–orbit coupling is left out, which can move the gradients at and beside Hf. In our tests it moved some heavy elements' by next to nothing, and Bi's in Bi₂Se₃ by over half.", "The gradients are those of the magnetic state, whose order, uneven filling of the orbitals or slight distortion can give a site a gradient or an asymmetry that the structure's symmetry forbids. Where it makes a site's atoms differ, the largest is given. An NQR line leaves out the hyperfine field of that order, which would split it.", "The remaining notes are on the crystal's structure and ground state.", "r²SCAN can give a metal moments that are too large, or that the real one lacks, and can choose the wrong order."], "caution": "Some of these results are doubtful; see the notes after them.", "structure": {"cell": {"a": 6.443, "b": 17.833, "c": 5.993, "beta": 122.55}, "sites": [["Sc", "8f", 0.2503, 0.0524, 0.2499], ["Sc", "8f", 0.2495, 0.3741, 0.2477], ["Hf", "4e", 0, 0.7214, 0.25], ["Zr", "4e", 0, 0.2204, 0.25]], "relaxed_in": "r²SCAN", "starting_structure": "a calculated one from the Alexandria database"}, "values": {"sites": {"Sc1": {"Vzz_1e21_V_per_m2": 1.36, "asymmetry": 0.86, "Vzz_axis": "at 90° to its shortest bond (to Sc)", "isotope": "45Sc", "quadrupole_coupling_size_MHz": 7.24, "highest_NQR_line_MHz": 1.43}, "Sc2": {"Vzz_1e21_V_per_m2": -1.91, "asymmetry": 0.22, "Vzz_axis": "along b (towards a neighbouring Sc)", "isotope": "45Sc", "quadrupole_coupling_size_MHz": 10.2, "highest_NQR_line_MHz": 2.16}, "Hf": {"Vzz_1e21_V_per_m2": -14.3, "asymmetry": 0.22, "isotope": "177Hf", "quadrupole_coupling_size_MHz": 1168, "highest_NQR_line_MHz": 249}, "Zr": {"Vzz_1e21_V_per_m2": -6.83, "asymmetry": 0.49, "isotope": "91Zr", "quadrupole_coupling_size_MHz": 29.1, "highest_NQR_line_MHz": 8.36}}}, "ground_state": {"method": "r²SCAN", "program": "dft", "energy_above_hull_meV_per_atom": 32, "magnetic_order": "ferromagnetic"}, "notes_on_the_results": {"notes": ["At Hf and Zr, a coarser mesh of k-points may change the gradient by up to a quarter, or by 0.04 × 10²¹ V/m² where it is small.", "Where the asymmetry is near 1, Vzz's sign and axis say little."]}, "run_times": {"this_property": ["r²SCAN single point with electric field gradients, 2 runs (12 atoms, spin-polarised): 49 s (300 k-points) and 2.2 min (660 k-points) on 16 vCPUs."]}}